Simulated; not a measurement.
{"formula": "LiBaPu2N4", "space_group": "Cmcm", "property": "relaxed structure and formation energy", "method": {"name": "r²SCAN", "program": "dft", "known_error": "On compounds of Pa to Cm in our tests, with or without rVV10, it missed over 50 measured formation enthalpies by 0.07 to 0.08 eV per atom and 147 volumes by 2.2% on average."}, "notes": ["A learned potential took the relaxation's first steps, and DFT finished it. No distortion of lower symmetry was looked for, except any that an order of spins or orbitals brings, so the crystal may be unstable against one.", "The values with spin–orbit coupling rest on a further run, with no atom moved and the spins started along c. All the others leave it out. With Pa to Cm we haven't tested the coupling's effect on the formation energy against measurement, and it can differ much between functionals and between programs.", "The hull is built from a list of measured and predicted phases of these elements, in the same method. Most of those were relaxed by a learned potential and then loosely by DFT, which in a few left the potential's cell as it was.", "In our tests the cohesive energies of Th to Cm missed by up to 1 eV per atom.", "The density takes Pu's mass number as 244.", "A label such as N1 counts that element's sites, in the structure's order.", "The formation energy is relative to bcc Li, bcc Ba, distorted δ-Pu (not its usual form, antiferromagnetic in r²SCAN, unlike the real metal) and N₂ molecules.", "Our list of phases has no other structure of this formula, so none was compared.", "A partly filled 5f shell has several states in r²SCAN, and a calculation can end in one that is up to 0.1 eV per atom above the lowest, with another gap and another ranking of the magnetic orders. In our tests, r²SCAN's volumes for metals with moments on plutonium ran from 6% too small to 10% too large.", "The moments on plutonium are the spins alone, without the orbital moment, which opposes the spin and is usually as large or larger. The real moments on plutonium, and their order, may be quite different, and in many such metals they vanish.", "Plutonium has no stable isotope, so this crystal is radioactive.", "r²SCAN can give a metal moments that are too large, or that the real one lacks, and can choose the wrong order."], "caution": "Some of these results are doubtful; see the notes after them.", "values": {"formation_energy_eV_per_atom": -1.2, "energy_above_hull_meV_per_atom": 0, "cohesive_energy_eV_per_atom": 4.86, "band_gap_eV": 0.0, "states_at_fermi_level_per_eV_per_atom": 0.18, "unenhanced_sommerfeld_coefficient_mJ_per_K2_per_mol_of_atoms": 0.43, "density_g_per_cm3": 9.59, "volume_Å3_per_atom": 14.9, "magnetic_order": "ferromagnetic", "kind_of_order_is_decided_in_this_method": true, "net_moment_μB_per_formula_unit": 7.0, "formation_energy_with_spin_orbit_eV_per_atom": -1.258, "band_gap_with_spin_orbit_eV": 0.0, "states_at_fermi_level_with_spin_orbit_per_eV_per_atom": 0.34, "dimensions_of_bonding": 3, "is_polar": false, "nearest_neighbours_Å": {"Li–N": 1.98, "Pu–N": 2.22, "Ba–N": 2.81}, "neighbours": {"Li": "4 N (2 at 1.98 and 2 at 2.06 Å) [LiN₄ tetrahedron, angles 103 to 125°]", "Ba": "8 N (2 at 2.81, 4 at 3.03 and 2 at 3.10 Å) [1 more N at 3.64 Å]", "Pu": "6 N at 2.22 to 2.47 Å, 2 Li at 2.86 Å and 5 Pu (1 at 3.41, 2 at 3.50 and 2 at 3.57 Å) [PuN₆ octahedron, uneven bonds, angles 79 to 102°]", "N1": "4 Pu at 2.47 Å and 2 Ba at 3.10 Å", "N2": "2 Li at 2.06 Å, 2 Pu at 2.26 Å and 2 Ba at 2.81 Å", "N3": "1 Li at 1.98 Å, 3 Pu (1 at 2.22 and 2 at 2.30 Å) and 2 Ba at 3.03 Å"}, "shortest_distances_of_other_pairs_Å": {"Li–Ba": 3.17, "Li–Li": 3.57, "Ba–Ba": 3.57, "Ba–Pu": 3.78}, "lowest_mixture_of_other_formulas": [{"formula": "BaPuN2", "space_group": "P6_3/mmc", "share_of_atoms": 0.375, "formation_energy_eV_per_atom": -1.197, "structure_is_by_analogy": true}, {"formula": "LiPu2N3", "space_group": "Immm", "share_of_atoms": 0.375, "formation_energy_eV_per_atom": -1.287, "structure_is_from": "Alexandria"}, {"formula": "Li2PuN2", "space_group": "P-3m1", "share_of_atoms": 0.156, "formation_energy_eV_per_atom": -1.065, "structure_is_by_analogy": true}, {"formula": "BaN2", "space_group": "C2/c", "share_of_atoms": 0.094, "formation_energy_eV_per_atom": -0.68, "structure_is_from": "the Materials Project"}], "energy_above_that_mixture_meV_per_atom": -38}, "structure": {"cell": {"a": 3.573, "b": 11.628, "c": 11.475}, "sites": [["Li", "4c", 0, 0.1742, 0.25], ["Ba", "4c", 0, 0.8999, 0.25], ["Pu", "8f", 0, 0.3656, 0.5593], ["N", "4a", 0, 0, 0], ["N", "4c", 0, 0.5865, 0.25], ["N", "8f", 0, 0.2533, 0.0976]], "relaxed_in": "r²SCAN", "before_relaxation": {"source": "a calculated one from the Alexandria database", "space_group": "Cmcm", "cell": {"a": 3.57, "b": 11.644, "c": 11.456}, "sites": [["Li", "4c", 0, 0.1721, 0.25], ["Ba", "4c", 0, 0.8999, 0.25], ["Pu", "8f", 0, 0.3666, 0.5585], ["N", "4a", 0, 0, 0], ["N", "4c", 0, 0.5878, 0.25], ["N", "8f", 0, 0.2512, 0.0951]]}}, "notes_on_the_results": {"notes": ["The states at the Fermi level are averaged over about 0.1 eV. Its bands overlap so little that this average may be what gives it most of them, so they and the Sommerfeld coefficient are only rough.", "Through its 4 N, Li shares edges with 3 Ba and 4 Pu, and corners with 2 Li (Li–N–Li 121°), 2 Ba and 2 Pu. Through its 8 N, Ba shares faces with 2 Ba, edges with 3 Li and 10 Pu, and corners with 2 Li, 2 Ba and 4 Pu. Through its 6 N, Pu shares edges with 2 Li, 5 Ba and 5 Pu, and corners with 1 Li, 2 Ba and 3 Pu (Pu–N–Pu 151 to 180°).", "The relaxed crystal is itself among the listed phases, one from Alexandria.", "It has no gap, as the valence and conduction bands overlap, by at least 0.20 eV. DFT can miss strong correlation in the 5f bands of plutonium, so the real states at the Fermi level may be quite different.", "With spin–orbit coupling it has no gap, as the valence and conduction bands, of both spins together, overlap by at least 0.30 eV. Without it there is none, as they overlap by at least 0.20 eV. The two overlaps come from different k-points, so a change in them needn't all be the coupling's.", "Its bands, in r²SCAN, touch or overlap only slightly, and that functional can close a real gap."]}, "run_times": {"relaxation_and_ground_state": ["The learned potential PET-OMat, first guess at the structure, which DFT may not use (16 atoms): 13 s on 4 vCPUs (AMD EPYC).", "r²SCAN single point (16 atoms, 48 k-points, spin-polarised): 2.8 min on 4 vCPUs (AMD EPYC).", "r²SCAN single point, 17 runs (spin-polarised): from 21 s (16 atoms, 180 k-points, light settings) to 6.7 min (32 atoms, 90 k-points, light settings) on 16 vCPUs, summing to 35 min.", "r²SCAN single point (32 atoms, 240 k-points, spin-polarised): 6.1 min on 32 vCPUs (AMD EPYC).", "r²SCAN relaxation, 4 runs (spin-polarised): from 1.7 min (16 atoms, 192 k-points, 7 steps) to 6.8 min (32 atoms, 96 k-points, 9 steps) on 16 vCPUs, summing to 18 min.", "r²SCAN relaxation (32 atoms, 90 k-points, spin-polarised, 10 steps): 16 min on 32 vCPUs (AMD EPYC).", "r²SCAN single point, with its SCF unconverged (32 atoms, 90 k-points, spin-polarised, light settings): 3.6 min on 16 vCPUs (Intel Xeon).", "r²SCAN relaxation, with its SCF unconverged (32 atoms, 90 k-points, spin-polarised): 4.2 min on 16 vCPUs (Intel Xeon).", "r²SCAN single point with band energies, 4 runs (16 atoms, 480 k-points, spin-polarised): from 83 s (bands at 168 k-points) to 2.9 min (bands at 5 k-points) on 16 vCPUs, summing to 9.0 min.", "r²SCAN single point with density of states (16 atoms, 96 k-points, 768-point k-mesh for the density of states, spin-polarised): 39 s on 16 vCPUs (AMD EPYC).", "r²SCAN+SOC single point with density of states (16 atoms, 96 k-points, 768-point k-mesh for the density of states): 8.8 min on 16 vCPUs (Intel Xeon).", "r²SCAN+SOC single point with band energies (16 atoms, 96 k-points, bands at 17 k-points): 7.0 min on 16 vCPUs (Intel Xeon).", "Together these used 35 vCPU-hours."]}}